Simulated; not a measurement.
{"formula": "Zr3NiIr2ZnIn2", "space_group": "Amm2", "property": "optical response and colour of a metal", "method": {"name": "r²SCAN", "program": "dft", "known_error": "In our tests on 21 metals, its reflectance near 633 nm missed the measured one by 4 percentage points in the median, but by 19 to 28 in copper, TiN and AuAl₂, and in an earlier test by 38 in VN."}, "notes": ["The spectrum is that of independent particles, without local fields or spin–orbit coupling. The free electrons' damping isn't calculated, but taken as 0.1 eV. The transitions between bands are smeared by 0.1 eV, and their lifetimes, which would smooth peaks and dips, are left out.", "A reflectance is a flat surface's at normal incidence, and the colour is that of its mirror reflection in daylight. They and ε are means over polarisations. The film is free-standing and has that mean ε, and the sunlight is AM1.5G. The sphere is far smaller than the wavelength, and a value for a range is a mean over photon energy.", "The lowest plasmon is taken as the first energy at which ε₁ rises through zero with an ε₂ under 2, or under 5 if that zero is sharp. The strongest peak of energy loss can lie far higher. Over 8 eV ε₁ often grazes zero, so the plasmon can be many eV wide, and another zero could have counted. Its energy hasn't been tested against measurement."], "values": {"unscreened_plasma_energy_of_free_electrons_eV": 2.77, "least_unscreened_plasma_energy_over_polarisations_eV": 1.79, "polarisation_of_plasmon_and_onset": "along a", "lowest_plasmon_eV": 14.47, "interband_onset_eV": null, "reflectance_percent": {"450 nm": 52, "550 nm": 55, "633 nm": 54, "650 nm": 54}, "permittivity_at_633_nm": {"ε1": 5.5, "ε2": 24}, "interband_ε2": {"0.5 eV": 87, "0.75 eV": 41, "1 eV": 24, "1.25 eV": 26, "1.5 eV": 26, "2 eV": 24, "3 eV": 16, "5 eV": 11}, "colour_CIELAB": {"L*": 79, "a*": -2, "b*": 2, "C*": 3}, "sunlight_absorbed_by_an_opaque_piece_percent": 44, "daylight_through_a_10_nm_film_percent": 18, "width_of_hyperbolic_range_eV": 0.0, "absorption_of_a_small_sphere_in_water_um2_per_um3": {"400 to 700 nm": 12, "700 to 1350 nm": 4.6}, "mean_interband_ε2_from_800_to_2500_nm": 35}, "structure": {"cell": {"a": 3.347, "b": 12.825, "c": 7.479}, "sites": [["Zr", "2a", 0, 0, 0], ["Zr", "4d", 0, 0.1939, 0.3711], ["Ni", "2a", 0, 0, 0.5504], ["Ir", "4e", 0.5, 0.1666, 0.0813], ["Zn", "2b", 0.5, 0, 0.3132], ["In", "4e", 0.5, 0.1252, 0.7077]], "relaxed_in": "r²SCAN", "starting_structure": "a calculated one from the Open Quantum Materials Database"}, "ground_state": {"method": "r²SCAN", "program": "dft", "energy_above_hull_meV_per_atom": 2, "magnetic_order": "none"}, "notes_on_the_results": {"notes": ["The free electrons' plasma energy is 2.77 eV (4.0 along a, 1.8 along b and 2.0 along c). The plasmon is given for light polarised along a, where the crystal conducts best. That polarisation's ε₁ first rises through zero at 1.33 eV, but with an ε₂ of 20 that is too damped to count as a plasmon. The lowest zero that is sharp, or has little loss, is the plasmon at 14.47 eV.", "For light polarised along a, the ε₂ of the transitions between bands is already over 1 at 0.3 eV, the lowest energy that is looked at, so no onset is given. A clear window, in which it stays under 1 just above the plasmon, is looked for only where the plasmon lies under 5 eV.", "At 633 nm, depending on the polarisation, it reflects 51% along a, 55% along b and 55% along c, a contrast of 5 points by the unrounded values.", "The absorption of a small sphere of it in water has no strong, clear peak between 0.5 and 5 eV, but rises to 47 μm² per μm³ by 5 eV. The sphere's plasmon needs ε₁ near −3.5 and a small ε₂.", "From 0.3 eV, the lowest energy that is looked at, to 1.33 eV, ε₁ is negative for one polarisation and positive for another, and that is the widest of several such stretches. But to count as hyperbolic it has to be larger in size than ε₂ in both, and no such range is 0.05 eV wide. Within that stretch it comes nearest at 1.01 eV, where ε is −17 + 24i along a, 15 + 22i along b and 11 + 27i along c."]}, "run_times": {"this_property": ["r²SCAN single point with independent-particle optics (9 atoms, 396 k-points, 99-point k-mesh for the optics, 143 bands, k·p interpolation between the k-points): 2.1 min on 4 vCPUs (AMD EPYC)."]}}